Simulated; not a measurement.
{"material": "amorphous Ta₂Zr₂O₉ on Si", "family": "amorphous insulators on silicon, germanium and other cubic channels", "design": {"channel": "Si", "host": "Zr", "guest": "Ta", "share": 0.5, "nitrogen": 0}, "what": "one periodic stack of amorphous Ta₂Zr₂O₉ and Si(001), with two interfaces", "formula": "Ta16Zr16O88Si88", "method": "A stack is periodic, with two abrupt interfaces on Si(001), and has no native oxide, interlayer, hydrogen or fixed charge. The insulator has just enough extra anions to take the electrons of the faces' cut bonds. The insulator was melted and quenched between the faces by the learned potential PET-MAD, with every mass set to 25 u, under restraints that keep the channel whole, its back bonds free of anions, the anions apart and the film unpolarised. Then r²SCAN relaxed it for up to about eight steps at one k-point, with the channel's inner planes held, and lined up the two sides by the potentials at their atoms. The insulator's edges are medians over 6 cells of the glass alone, which PET-MAD quenched and r²SCAN relaxed. They are from PBE0 with 1/ε∞ of exact exchange, in one snapshot of PET-MAD's zero-point and 300 K vibrations. The channel's edges are HSE06's at r²SCAN's lattice, with the valence edge raised as spin–orbit coupling raises r²SCAN's. The code is our DFT code, but for the channel's lattice and spin–orbit shift and the glass's ε∞, which are VASP's.", "check_against_measurements": {"summary": "This method failed its check, against internal photoemission from one group on 12 channels and photoemission from seven groups on silicon. Between channels, a change in the insulator's conduction edge over the channel's valence edge was 0.68 eV off (root mean square), where 0.5 was allowed and predicting no change gives 0.70. A change of insulator was 0.69 eV off for electrons, against 0.64, and 0.87 for holes, against 0.92. Without silica, both were about twice as far off as predicting no change. Against internal photoemission, the conduction edges of insulators other than silica lay 0.5 eV too low on silicon, on average, and 0.5 eV too high on germanium. Barriers for holes were 0.7 eV too high on average, and Al₂O₃'s and HfO₂'s on silicon 0.9 to 2.3 eV too high. Nine of the alloy channels weren't compared, SiGe among them. The channel's gap, which the barrier for electrons subtracts, is unchecked, as are the density, the permittivity and the bonds.", "properties": {}}, "caveats": ["The potential feels no long-range field, and it sets where the ions near the interface end up, and so the interface's dipole. Melting eight pairs again in r²SCAN moved their mean barriers by up to 0.7 eV, and the standard errors leave that out.", "A stack has a gap if r²SCAN gives it over 0.3 eV at its one k-point. The others are averaged in, and the mean is unsound if they are the majority.", "By our own rule, a cell is partly crystallised if its cations' strongest Bragg peak is over half a perfect crystal's. Glassy ones have 0.15 to 0.4 of it, and some lie between.", "The hybrid's gaps of these glasses can miss those of real films by about 2 eV either way. Silica's is 9.9 eV against a measured 8.9 (Afanas'ev and Stesmans, 2000)."], "against_photoemission": "This very pair wasn't compared. In the check's Ta₂O₅ on Si, the barrier for holes is 0.53 eV above one group's measured value. In the check's ZrO₂ on Si, the insulator's conduction edge over the channel's valence edge is 0.57 eV below the median of 3 series of measurements (whose values span 1.0 eV), and the barrier for holes is 0.30 eV above the median of 3 series of measurements (whose values span 0.6 eV). This design may miss by another amount.", "this_stack": {"electron_barrier_ev": 0.678, "hole_barrier_ev": 3.757, "r2scan_gap_at_one_k_point_ev": 1.031}, "mean_of_all_stacks": {"electron_barrier_ev": 0.8, "hole_barrier_ev": 3.636, "percent_with_a_gap": 100.0}, "partly_crystallised": false, "strongest_bragg_peak_of_the_cations": 0.401, "mean_atom_of_the_channel_faces": {"bonds_to_insulator_anions": 2.0, "bonds_to_insulator_cations": 0.0, "bonds_along_the_face": 0.0, "share_with_under_four_bonds": 0.0}, "largest_force_left_ev_angstrom": 0.09, "quench_ps": 14.1, "structure_from_learned_potential": {"lattice_angstrom": [[10.88, 0.0, 0.0], [0.0, 10.88, 0.0], [0.0, 0.0, 29.932]], "sites_fractional": [["Si", 0.0223, 0.0199, 0.4599], ["Si", 0.2287, 0.2349, 0.4531], ["Si", 0.0277, 0.5203, 0.4455], ["Si", 0.2353, 0.7184, 0.4477], ["Si", 0.5204, 0.02, 0.4545], ["Si", 0.7229, 0.2294, 0.4529], ["Si", 0.5291, 0.5234, 0.4544], ["Si", 0.7393, 0.7321, 0.4532], ["Si", 0.1316, 0.3739, 0.4043], ["Si", 0.3762, 0.1265, 0.4104], ["Si", 0.1236, 0.8744, 0.4114], ["Si", 0.3815, 0.6164, 0.4059], ["Si", 0.625, 0.3759, 0.4083], ["Si", 0.8756, 0.1217, 0.4127], ["Si", 0.627, 0.8752, 0.4102], ["Si", 0.8784, 0.629, 0.4062], ["Si", 0.9966, 0.2479, 0.3641], ["Si", 0.2505, 0.9993, 0.365], ["Si", 0.0015, 0.7557, 0.3628], ["Si", 0.2545, 0.4983, 0.3608], ["Si", 0.4982, 0.2513, 0.3638], ["Si", 0.7521, 0.9999, 0.3647], ["Si", 0.5014, 0.7524, 0.3636], ["Si", 0.752, 0.4997, 0.3632], ["Si", 0.125, 0.125, 0.318], ["Si", 0.375, 0.375, 0.318], ["Si", 0.125, 0.625, 0.318], ["Si", 0.375, 0.875, 0.318], ["Si", 0.625, 0.125, 0.318], ["Si", 0.875, 0.375, 0.318], ["Si", 0.625, 0.625, 0.318], ["Si", 0.875, 0.875, 0.318], ["Si", 0.0, 0.0, 0.2726], ["Si", 0.25, 0.25, 0.2726], ["Si", 0.0, 0.5, 0.2726], ["Si", 0.25, 0.75, 0.2726], ["Si", 0.5, 0.0, 0.2726], ["Si", 0.75, 0.25, 0.2726], ["Si", 0.5, 0.5, 0.2726], ["Si", 0.75, 0.75, 0.2726], ["Si", 0.125, 0.375, 0.2272], ["Si", 0.375, 0.125, 0.2272], ["Si", 0.125, 0.875, 0.2272], ["Si", 0.375, 0.625, 0.2272], ["Si", 0.625, 0.375, 0.2272], ["Si", 0.875, 0.125, 0.2272], ["Si", 0.625, 0.875, 0.2272], ["Si", 0.875, 0.625, 0.2272], ["Si", 0.0, 0.25, 0.1817], ["Si", 0.25, 0.0, 0.1817], ["Si", 0.0, 0.75, 0.1817], ["Si", 0.25, 0.5, 0.1817], ["Si", 0.5, 0.25, 0.1817], ["Si", 0.75, 0.0, 0.1817], ["Si", 0.5, 0.75, 0.1817], ["Si", 0.75, 0.5, 0.1817], ["Si", 0.125, 0.125, 0.1363], ["Si", 0.375, 0.375, 0.1363], ["Si", 0.125, 0.625, 0.1363], ["Si", 0.375, 0.875, 0.1363], ["Si", 0.625, 0.125, 0.1363], ["Si", 0.875, 0.375, 0.1363], ["Si", 0.625, 0.625, 0.1363], ["Si", 0.875, 0.875, 0.1363], ["Si", 0.9987, 0.0022, 0.0928], ["Si", 0.2455, 0.2548, 0.0906], ["Si", 0.0013, 0.4964, 0.0884], ["Si", 0.2534, 0.7479, 0.0903], ["Si", 0.5024, 0.9983, 0.0892], ["Si", 0.7523, 0.2489, 0.0881], ["Si", 0.5046, 0.4997, 0.0898], ["Si", 0.7462, 0.7515, 0.0907], ["Si", 0.1253, 0.3731, 0.0393], ["Si", 0.3738, 0.129, 0.0478], ["Si", 0.1286, 0.8825, 0.0496], ["Si", 0.3794, 0.6247, 0.0438], ["Si", 0.6337, 0.3802, 0.0417], ["Si", 0.8775, 0.1168, 0.0436], ["Si", 0.6266, 0.8739, 0.0413], ["Si", 0.8697, 0.624, 0.0464], ["Si", 0.0175, 0.2175, 0.9963], ["Si", 0.2314, 0.0243, 0.0027], ["Si", 0.9906, 0.7663, 0.009], ["Si", 0.2854, 0.4767, 0.9972], ["Si", 0.484, 0.2675, 0.0032], ["Si", 0.7846, 0.9645, 0.9963], ["Si", 0.5156, 0.7333, 0.9952], ["Si", 0.731, 0.5329, 0.9932], ["O", 0.2441, 0.746, 0.8981], ["O", 0.3225, 0.7073, 0.7761], ["O", 0.3494, 0.0793, 0.6674], ["Zr", 0.1846, 0.1352, 0.6512], ["Ta", 0.2511, 0.6971, 0.836], ["Zr", 0.4338, 0.8735, 0.7775], ["O", 0.3241, 0.7673, 0.4871], ["O", 0.8337, 0.7071, 0.7229], ["Zr", 0.9783, 0.4965, 0.8009], ["O", 0.6606, 0.5266, 0.6948], ["O", 0.9211, 0.1856, 0.7918], ["O", 0.1482, 0.0583, 0.7939], ["Ta", 0.3421, 0.9006, 0.6571], ["Ta", 0.5637, 0.1882, 0.8969], ["O", 0.7533, 0.8494, 0.6623], ["O", 0.9309, 0.9518, 0.87], ["O", 0.4835, 0.476, 0.5032], ["Zr", 0.6256, 0.9381, 0.6233], ["O", 0.4678, 0.4722, 0.6247], ["O", 0.0829, 0.6902, 0.9768], ["O", 0.6393, 0.5967, 0.8509], ["O", 0.1281, 0.1192, 0.9822], ["O", 0.9666, 0.6887, 0.903], ["O", 0.2628, 0.5434, 0.95], ["Zr", 0.1733, 0.3152, 0.5617], ["O", 0.6747, 0.8365, 0.5721], ["O", 0.2162, 0.8876, 0.5501], ["Ta", 0.7655, 0.9579, 0.8844], ["Ta", 0.4552, 0.2227, 0.7786], ["Ta", 0.1179, 0.6144, 0.9205], ["O", 0.5484, 0.3708, 0.8945], ["O", 0.9952, 0.9911, 0.5124], ["O", 0.2369, 0.9807, 0.881], ["O", 0.9013, 0.9245, 0.7718], ["O", 0.6344, 0.6281, 0.4653], ["O", 0.4641, 0.6392, 0.7068], ["Zr", 0.8043, 0.4683, 0.6484], ["Zr", 0.0685, 0.9771, 0.5746], ["Ta", 0.9757, 0.7728, 0.7743], ["O", 0.9594, 0.442, 0.4837], ["O", 0.7406, 0.0047, 0.9468], ["O", 0.4718, 0.2072, 0.8399], ["Zr", 0.7923, 0.0771, 0.7765], ["O", 0.5224, 0.8573, 0.6719], ["Ta", 0.5218, 0.4826, 0.8484], ["O", 0.8904, 0.6721, 0.8137], ["O", 0.111, 0.2109, 0.7057], ["O", 0.7874, 0.645, 0.6199], ["O", 0.1258, 0.1276, 0.4595], ["O", 0.4477, 0.0555, 0.7664], ["O", 0.1766, 0.9474, 0.6347], ["O", 0.2494, 0.4851, 0.5624], ["O", 0.0853, 0.626, 0.7605], ["O", 0.9927, 0.3244, 0.559], ["O", 0.9769, 0.5576, 0.6633], ["O", 0.3072, 0.9606, 0.962], ["O", 0.6998, 0.9921, 0.8268], ["Zr", 0.0869, 0.4006, 0.6823], ["O", 0.7343, 0.3087, 0.6841], ["O", 0.1974, 0.3196, 0.6318], ["O", 0.7241, 0.1682, 0.8839], ["O", 0.9365, 0.3239, 0.6506], ["O", 0.1124, 0.8221, 0.815], ["O", 0.4689, 0.7842, 0.9461], ["O", 0.1302, 0.6192, 0.4648], ["Ta", 0.8565, 0.4028, 0.535], ["O", 0.2952, 0.273, 0.7735], ["Zr", 0.9719, 0.3211, 0.89], ["Ta", 0.8407, 0.165, 0.6559], ["O", 0.618, 0.6289, 0.983], ["O", 0.9484, 0.8167, 0.5912], ["O", 0.7088, 0.1035, 0.6215], ["O", 0.4836, 0.3463, 0.716], ["O", 0.4376, 0.9327, 0.5975], ["Zr", 0.1032, 0.2343, 0.7779], ["O", 0.443, 0.7061, 0.5613], ["O", 0.5462, 0.4108, 0.7913], ["O", 0.0359, 0.3963, 0.7453], ["O", 0.0581, 0.7985, 0.7071], ["O", 0.3942, 0.8359, 0.8424], ["O", 0.2559, 0.5056, 0.6942], ["Ta", 0.3782, 0.896, 0.9093], ["O", 0.0608, 0.1606, 0.8726], ["O", 0.7601, 0.2959, 0.5003], ["O", 0.3142, 0.8751, 0.7213], ["O", 0.649, 0.2129, 0.762], ["O", 0.9739, 0.082, 0.6269], ["O", 0.8009, 0.7841, 0.4994], ["O", 0.1738, 0.1329, 0.5777], ["O", 0.6232, 0.1241, 0.4671], ["Ta", 0.8143, 0.7369, 0.5624], ["O", 0.5951, 0.8075, 0.761], ["O", 0.8243, 0.0816, 0.7075], ["O", 0.7862, 0.5141, 0.9434], ["O", 0.383, 0.3666, 0.985], ["O", 0.8919, 0.8607, 0.985], ["Ta", 0.095, 0.0074, 0.8501], ["O", 0.126, 0.5873, 0.8494], ["Zr", 0.9204, 0.7458, 0.6661], ["Zr", 0.4178, 0.5295, 0.5623], ["Ta", 0.4284, 0.4865, 0.685], ["O", 0.257, 0.2883, 0.5022], ["O", 0.0617, 0.4513, 0.9199], ["Ta", 0.3788, 0.856, 0.5395], ["O", 0.5414, 0.1992, 0.9593], ["O", 0.3723, 0.5636, 0.8475], ["O", 0.8694, 0.454, 0.8573], ["O", 0.4671, 0.9672, 0.5022], ["O", 0.7621, 0.3988, 0.5896], ["O", 0.0756, 0.3582, 0.8283], ["O", 0.9434, 0.2532, 0.9515], ["Ta", 0.6736, 0.3794, 0.7396], ["Zr", 0.807, 0.6185, 0.8877], ["O", 0.2778, 0.7366, 0.6531], ["Zr", 0.6442, 0.7305, 0.7059], ["Zr", 0.2248, 0.7005, 0.7171], ["O", 0.731, 0.7953, 0.8903], ["O", 0.8417, 0.5781, 0.5387], ["O", 0.8065, 0.4437, 0.7664], ["O", 0.5019, 0.0158, 0.8974]]}, "structure_after_r2scan": {"lattice_angstrom": [[10.88, 0.0, 0.0], [0.0, 10.88, 0.0], [0.0, 0.0, 29.932]], "sites_fractional": [["Si", 0.0204, 0.0212, 0.46], ["Si", 0.2269, 0.2339, 0.4552], ["Si", 0.0273, 0.5196, 0.4479], ["Si", 0.2325, 0.7171, 0.448], ["Si", 0.52, 0.0191, 0.4546], ["Si", 0.7212, 0.2251, 0.4527], ["Si", 0.5264, 0.5255, 0.4549], ["Si", 0.736, 0.7314, 0.4525], ["Si", 0.1297, 0.3727, 0.4062], ["Si", 0.3742, 0.1266, 0.4118], ["Si", 0.123, 0.8757, 0.4126], ["Si", 0.3796, 0.617, 0.4062], ["Si", 0.6235, 0.3756, 0.4098], ["Si", 0.875, 0.1211, 0.4125], ["Si", 0.6258, 0.8755, 0.41], ["Si", 0.877, 0.6258, 0.4077], ["Si", 0.9967, 0.2478, 0.3641], ["Si", 0.2499, 0.9993, 0.3653], ["Si", 0.0007, 0.7541, 0.3637], ["Si", 0.2526, 0.4967, 0.3613], ["Si", 0.4971, 0.2509, 0.3642], ["Si", 0.7517, 0.9995, 0.3642], ["Si", 0.5005, 0.7515, 0.3633], ["Si", 0.7509, 0.4983, 0.3635], ["Si", 0.125, 0.125, 0.318], ["Si", 0.375, 0.375, 0.318], ["Si", 0.125, 0.625, 0.318], ["Si", 0.375, 0.875, 0.318], ["Si", 0.625, 0.125, 0.318], ["Si", 0.875, 0.375, 0.318], ["Si", 0.625, 0.625, 0.318], ["Si", 0.875, 0.875, 0.318], ["Si", 0.0, 0.0, 0.2726], ["Si", 0.25, 0.25, 0.2726], ["Si", 0.0, 0.5, 0.2726], ["Si", 0.25, 0.75, 0.2726], ["Si", 0.5, 0.0, 0.2726], ["Si", 0.75, 0.25, 0.2726], ["Si", 0.5, 0.5, 0.2726], ["Si", 0.75, 0.75, 0.2726], ["Si", 0.125, 0.375, 0.2272], ["Si", 0.375, 0.125, 0.2272], ["Si", 0.125, 0.875, 0.2272], ["Si", 0.375, 0.625, 0.2272], ["Si", 0.625, 0.375, 0.2272], ["Si", 0.875, 0.125, 0.2272], ["Si", 0.625, 0.875, 0.2272], ["Si", 0.875, 0.625, 0.2272], ["Si", 0.0, 0.25, 0.1817], ["Si", 0.25, 0.0, 0.1817], ["Si", 0.0, 0.75, 0.1817], ["Si", 0.25, 0.5, 0.1817], ["Si", 0.5, 0.25, 0.1817], ["Si", 0.75, 0.0, 0.1817], ["Si", 0.5, 0.75, 0.1817], ["Si", 0.75, 0.5, 0.1817], ["Si", 0.125, 0.125, 0.1363], ["Si", 0.375, 0.375, 0.1363], ["Si", 0.125, 0.625, 0.1363], ["Si", 0.375, 0.875, 0.1363], ["Si", 0.625, 0.125, 0.1363], ["Si", 0.875, 0.375, 0.1363], ["Si", 0.625, 0.625, 0.1363], ["Si", 0.875, 0.875, 0.1363], ["Si", 0.9969, 0.0031, 0.0933], ["Si", 0.2443, 0.2554, 0.091], ["Si", 0.9991, 0.4981, 0.0892], ["Si", 0.2517, 0.7495, 0.0913], ["Si", 0.5011, 0.9992, 0.09], ["Si", 0.7504, 0.2501, 0.0888], ["Si", 0.5032, 0.501, 0.0901], ["Si", 0.7443, 0.7524, 0.091], ["Si", 0.1215, 0.3752, 0.0406], ["Si", 0.3721, 0.128, 0.0485], ["Si", 0.1259, 0.8815, 0.0506], ["Si", 0.376, 0.6269, 0.045], ["Si", 0.6308, 0.3797, 0.042], ["Si", 0.8732, 0.1178, 0.0446], ["Si", 0.6227, 0.8754, 0.0417], ["Si", 0.8667, 0.6238, 0.0469], ["Si", 0.0146, 0.2192, 0.9992], ["Si", 0.2266, 0.0247, 0.0051], ["Si", 0.9869, 0.7668, 0.0103], ["Si", 0.2809, 0.4785, 0.0003], ["Si", 0.479, 0.2683, 0.0045], ["Si", 0.7814, 0.9651, 0.9981], ["Si", 0.5107, 0.7346, 0.9967], ["Si", 0.7255, 0.534, 0.9953], ["O", 0.2367, 0.7411, 0.8981], ["O", 0.3166, 0.7089, 0.7761], ["O", 0.3325, 0.0764, 0.669], ["Zr", 0.1684, 0.133, 0.6509], ["Ta", 0.2353, 0.6995, 0.8345], ["Zr", 0.4233, 0.8759, 0.7778], ["O", 0.3196, 0.756, 0.4902], ["O", 0.8288, 0.7188, 0.725], ["Zr", 0.9773, 0.4955, 0.8035], ["O", 0.6661, 0.5288, 0.6972], ["O", 0.9128, 0.1861, 0.7915], ["O", 0.1437, 0.0609, 0.7964], ["Ta", 0.3321, 0.9006, 0.6558], ["Ta", 0.5475, 0.1889, 0.897], ["O", 0.7428, 0.8429, 0.6617], ["O", 0.9199, 0.9447, 0.8738], ["O", 0.4778, 0.479, 0.5038], ["Zr", 0.6164, 0.9322, 0.6219], ["O", 0.4614, 0.4722, 0.6239], ["O", 0.0772, 0.6899, 0.9774], ["O", 0.6277, 0.5917, 0.854], ["O", 0.1252, 0.1217, 0.9851], ["O", 0.9571, 0.681, 0.9056], ["O", 0.2577, 0.5457, 0.9529], ["Zr", 0.1649, 0.3173, 0.5617], ["O", 0.6657, 0.8258, 0.5719], ["O", 0.2115, 0.8955, 0.5491], ["Ta", 0.7547, 0.9559, 0.8861], ["Ta", 0.4481, 0.2244, 0.7762], ["Ta", 0.1134, 0.6103, 0.922], ["O", 0.5306, 0.3707, 0.8949], ["O", 0.9849, 0.9875, 0.5121], ["O", 0.217, 0.9766, 0.8843], ["O", 0.9054, 0.9299, 0.7781], ["O", 0.6288, 0.6324, 0.4678], ["O", 0.459, 0.6295, 0.7064], ["Zr", 0.7969, 0.4642, 0.648], ["Zr", 0.0599, 0.9759, 0.5733], ["Ta", 0.9604, 0.7705, 0.7721], ["O", 0.9708, 0.4449, 0.4901], ["O", 0.7344, 0.0045, 0.9485], ["O", 0.463, 0.2129, 0.8376], ["Zr", 0.7846, 0.0765, 0.7772], ["O", 0.5133, 0.8532, 0.671], ["Ta", 0.5082, 0.4813, 0.848], ["O", 0.8826, 0.6705, 0.8138], ["O", 0.0981, 0.2098, 0.7065], ["O", 0.788, 0.6414, 0.6199], ["O", 0.1232, 0.1293, 0.4664], ["O", 0.441, 0.0569, 0.7653], ["O", 0.1659, 0.9443, 0.6343], ["O", 0.2401, 0.4865, 0.5655], ["O", 0.0855, 0.6315, 0.7654], ["O", 0.9841, 0.3281, 0.5651], ["O", 0.9672, 0.5552, 0.6661], ["O", 0.2972, 0.9577, 0.9636], ["O", 0.6934, 0.9906, 0.8275], ["Zr", 0.0786, 0.3987, 0.6831], ["O", 0.7257, 0.3056, 0.6851], ["O", 0.1912, 0.3178, 0.6333], ["O", 0.7077, 0.1643, 0.8855], ["O", 0.9277, 0.3207, 0.6533], ["O", 0.1032, 0.8223, 0.8172], ["O", 0.46, 0.7851, 0.9475], ["O", 0.1279, 0.6205, 0.467], ["Ta", 0.852, 0.4001, 0.5354], ["O", 0.2875, 0.2744, 0.7723], ["Zr", 0.9652, 0.319, 0.8927], ["Ta", 0.8298, 0.1616, 0.657], ["O", 0.6141, 0.6313, 0.9845], ["O", 0.9407, 0.8147, 0.5913], ["O", 0.7007, 0.097, 0.6225], ["O", 0.4761, 0.3455, 0.7152], ["O", 0.4284, 0.9353, 0.5983], ["Zr", 0.0969, 0.2328, 0.7783], ["O", 0.4303, 0.7091, 0.5666], ["O", 0.542, 0.4148, 0.79], ["O", 0.0386, 0.4021, 0.7472], ["O", 0.049, 0.7931, 0.7072], ["O", 0.3779, 0.8389, 0.8424], ["O", 0.244, 0.5071, 0.6952], ["Ta", 0.3636, 0.8925, 0.9103], ["O", 0.0422, 0.1544, 0.8746], ["O", 0.7658, 0.2881, 0.5003], ["O", 0.3082, 0.8732, 0.7205], ["O", 0.6434, 0.2142, 0.7628], ["O", 0.9651, 0.0792, 0.629], ["O", 0.801, 0.7852, 0.4987], ["O", 0.1595, 0.1343, 0.5786], ["O", 0.622, 0.1218, 0.4699], ["Ta", 0.808, 0.7344, 0.5602], ["O", 0.5837, 0.8079, 0.7604], ["O", 0.8143, 0.0752, 0.7081], ["O", 0.7789, 0.5118, 0.9451], ["O", 0.3778, 0.3684, 0.9877], ["O", 0.8896, 0.863, 0.9868], ["Ta", 0.0805, 0.0026, 0.8507], ["O", 0.1164, 0.5843, 0.8516], ["Zr", 0.9126, 0.7431, 0.6637], ["Zr", 0.4082, 0.5323, 0.5617], ["Ta", 0.4142, 0.4811, 0.6834], ["O", 0.2575, 0.2905, 0.5043], ["O", 0.0627, 0.445, 0.9221], ["Ta", 0.3727, 0.8549, 0.5387], ["O", 0.5309, 0.1997, 0.9596], ["O", 0.3612, 0.5658, 0.8461], ["O", 0.8656, 0.4534, 0.8594], ["O", 0.4663, 0.9627, 0.5022], ["O", 0.7551, 0.3925, 0.5902], ["O", 0.0698, 0.3536, 0.8302], ["O", 0.9384, 0.255, 0.9546], ["Ta", 0.6705, 0.382, 0.7409], ["Zr", 0.7975, 0.6164, 0.8894], ["O", 0.2679, 0.7361, 0.6532], ["Zr", 0.6346, 0.7297, 0.7058], ["Zr", 0.2178, 0.7004, 0.7173], ["O", 0.7202, 0.7933, 0.8931], ["O", 0.817, 0.5729, 0.5376], ["O", 0.8055, 0.4378, 0.7686], ["O", 0.482, 0.0181, 0.8978]]}, "definitions": "The barrier for holes is the channel's valence edge less the insulator's, and that for electrons is the insulator's conduction edge less the channel's. By our own rule, the glass's valence edge passes over one filled level for every 20 anions, which in oxides usually puts it 0.2 to 0.7 eV under the highest, and with nitrogen can put it further. Its conduction edge passes over up to as many empty levels that are spread over fewer than ten atoms.", "run_times": ["r²SCAN and HSE06 on the channel's crystal in our DFT code (8 atoms): 26 s on 16 vCPUs (Intel Xeon).", "melt, quench and vibrations of the glass with PET-MAD, 6 runs (104 atoms): 978 to 2,252 s each on 4 vCPUs (AMD EPYC, Intel Xeon).", "r²SCAN relaxation of the glass in our DFT code, 6 runs (104 atoms): 138 to 628 s each on 16 vCPUs (AMD EPYC, Intel Xeon).", "levels of the glass in our DFT code, once with HSE06 and twice with dielectric-dependent PBE0, 6 runs (104 atoms): 210 to 450 s each on 16 vCPUs (AMD EPYC).", "melt and quench of the insulator on the channel with PET-MAD, 10 runs (208 atoms): 458 to 1,160 s each on 16 vCPUs (AMD EPYC, Intel Xeon).", "r²SCAN relaxation of the stack in our DFT code, 10 runs (208 atoms): 94 to 381 s each on 16 vCPUs (AMD EPYC, Intel Xeon)."]}